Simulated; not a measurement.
{"formula": "Li2PbCdBr6", "space_group": "R3", "property": "spin–orbit splittings at the band edges", "method": {"name": "r²SCAN with spin–orbit coupling", "program": "dft", "known_error": "In our tests on 11 semiconductors with no atom heavier than tellurium, r²SCAN's split-off energies were typically 5% under the measured ones (in Carrier and Wei, arXiv:cond-mat/0403409), while its gaps are usually too narrow, and its spin splittings have had only one test against measurement (Sakano et al., arXiv:1205.3005)."}, "notes": ["The bands, and so the gap, were made self-consistent with spin–orbit coupling, with no atom moved.", "Coordinates of k are in the reciprocal axes of the conventional cell.", "The remaining notes are on the crystal's structure and ground state.", "Without spin–orbit coupling, the gap in r²SCAN+rVV10 of a halide of Tl or Pb is typically about 10% too narrow.", "With spin–orbit coupling a gap in r²SCAN+rVV10 is usually too narrow, so it needn't be nearer the real one than the gap without."], "values": {"r²SCAN_gap_without_the_coupling_eV": 3.45, "r²SCAN_gap_with_the_coupling_eV": 3.08, "valence_top_at": "near k = (0.29, −0.19, 0.45)", "conduction_bottom_at": "near k = (0.46, −0.12, 0.33)", "valence_spin_splitting_meV": 96, "conduction_spin_splitting_meV": 96, "conduction_spin_splitting_coefficient_α_eV_Å": 0.41}, "structure": {"cell": {"a": 7.019, "c": 19.165}, "sites": [["Li", "3a", 0, 0, 0], ["Li", "3a", 0, 0, 0.4967], ["Pb", "3a", 0, 0, 0.1957], ["Cd", "3a", 0, 0, 0.6908], ["Br", "9b", 0.0011, 0.3492, 0.7555], ["Br", "9b", 0.0097, 0.6204, 0.2602]], "relaxed_in": "r²SCAN+rVV10", "starting_structure": "a calculated one from the Alexandria database"}, "ground_state": {"method": "r²SCAN+rVV10", "program": "dft", "energy_above_hull_meV_per_atom": 37, "magnetic_order": "none"}, "notes_on_the_results": {"notes": ["Without the coupling, neither edge is a threefold level that lies clear of the other bands, so no split-off energy is given.", "Spins at the valence edge: the band's two branches lie 96 meV apart. The edge is a valley away from the k-points at which time reversal makes them meet, so it has no linear coefficient. Of such points the band comes nearest to the edge at the zone-boundary point k = (0, 0.5, 1), 150 meV lower, near which its branches part by 2αk, with α of 0.39 eV Å roughly along [2 3 1], 0.15 along [2 2 −1], and next to nothing at right angles to both.", "Spins at the conduction edge: the band's two branches lie 96 meV apart. The edge lies 0.165 Å⁻¹ from the zone-boundary point k = (0.5, 0, 0.5), where time reversal makes them meet, and 28 meV lower than the band there. Near that point they part by 2αk, with a linear coefficient α of 0.41 eV Å roughly along [3 1 1], 0.24 roughly along [1 3 0], and next to nothing at right angles to both. The edge's offset is partly in a direction with less splitting, and parts the levels only as 0.120 Å⁻¹ would at the largest α. The spins mix Rashba's pattern with Dresselhaus's. Their component along any one axis makes up at most 79% of their squared length, with each direction of k weighted by its splitting squared. The points that are equivalent to it, or nearly, have other axes, and over them all the share is 38%. Rashba's pattern makes up 27% of the spins' squared length, with the same weights."]}, "run_times": {"this_property": ["r²SCAN single point, 2 runs (10 atoms): 7 s (50 k-points) and 12 s (162 k-points) on 4 vCPUs (Intel Xeon).", "r²SCAN single point with band energies, 3 runs (10 atoms, 50 k-points): from 10 s (bands at 15 k-points) to 20 s (bands at 33 k-points) on 4 vCPUs (Intel Xeon), summing to 48 s.", "r²SCAN+SOC single point with band energies (10 atoms, 50 k-points, with a search for the band edges over many further k-points): 23 s on 16 vCPUs (Intel Xeon).", "Together these used 11 vCPU-minutes."]}}